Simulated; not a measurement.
{"formula": "Tl5I4Br", "space_group": "Immm", "property": "refractive index and optical absorption", "method": {"name": "r²SCAN+rVV10 by independent particles, moved to HSE06's gap, without excitons, local fields, phonons or spin–orbit coupling", "program": "dft", "known_error": "In our tests on 54 crystals with direct gaps over 1.2 eV, it missed the refractive index measured below the gap by 3% on average, while Abbe numbers were about a quarter too high, and absorption near the edge was often only half the measured."}, "notes": ["If p, d or f levels of Tl and I form a band edge, spin–orbit coupling mixes them, which can brighten a weak or forbidden transition, though not one that parity forbids.", "The onsets share the error of HSE06's gap. In our tests on ten halides of Tl or Pb, HSE06 without spin–orbit coupling missed the measured gap by 0.3 eV on average, either way.", "In our tests on five halides of Tl or Pb, HSE06's gap with the coupling was 0.4 to 1.0 eV narrower than the measured one.", "Coordinates of k are in the reciprocal axes of the conventional cell.", "The remaining notes are on the crystal's structure and ground state.", "Without spin–orbit coupling, the gap in r²SCAN+rVV10 of a halide of Tl or Pb is typically about 10% too narrow.", "With spin–orbit coupling a gap in r²SCAN+rVV10 is usually too narrow, so it needn't be nearer the real one than the gap without."], "caution": "Some of these results are doubtful; see the notes after them.", "structure": {"cell": {"a": 4.879, "b": 6.888, "c": 24.24}, "sites": [["Tl", "2a", 0, 0, 0], ["Tl", "4i", 0, 0, 0.2036], ["Tl", "4i", 0, 0, 0.4084], ["I", "4j", 0.5, 0, 0.1015], ["I", "4j", 0.5, 0, 0.3056], ["Br", "2d", 0.5, 0, 0.5]], "relaxed_in": "r²SCAN+rVV10", "starting_structure": "a calculated one from the Alexandria database"}, "values": {"refractive_index_at_long_wavelengths": 2.36, "electronic_permittivity": 5.59, "refractive_index_at_589_nm": 2.55, "birefringence_at_long_wavelengths": 0.004, "birefringence_at_589_nm": 0.006, "abbe_number": null, "onset_of_direct_absorption_at_1_per_μm_eV": 2.66, "onset_above_band_gap_eV": 0.09, "onset_of_direct_absorption_at_10_per_μm_eV": 3.5, "direct_absorption_at_589_nm_per_μm": 0, "efficiency_of_an_ideal_solar_cell_0.5_μm_thick_by_direct_absorption_percent": 8.9}, "ground_state": {"method": "r²SCAN+rVV10", "program": "dft", "energy_above_hull_meV_per_atom": 27, "magnetic_order": "none"}, "notes_on_the_results": {"notes": ["Every transition is moved up by 0.35 eV, which makes the least direct gap 2.58 eV, as in HSE06. That is also its band gap, to within 0.02 eV.", "The transition across r²SCAN+rVV10's least direct gap, at the zone-boundary point k = (0.5, 0.5, 0), is weak: its Kane energy 2|p|²/m is 0.91 eV, as a mean over polarisations (1.8 along a, 0.93 along b and 0.00 along c). The first transition at that point whose mean Kane energy is 1 eV or more lies 1.18 eV higher.", "The polarisations' onsets lie close together: their spread, from where one reaches 1 per μm to where all do, is 0.05 eV.", "Up to 10 eV, the mean ε₂, smoothed by 0.1 eV, has peaks of 16 at 4.8 eV and 3.8 at 8.5 eV.", "The mean index rises by 0.1931 from 656 to 486 nm, for an Abbe number of 8.0, which doesn't count, since the crystal absorbs at or near those wavelengths.", "Sunlight (AM1.5G) offers 5.3 mA/cm² above the band gap of 2.57 eV, of which a film 500 nm thick on a mirror, with no reflection at its front, absorbs 4.3. With only the radiative loss of a perfect absorber with that gap, a film's efficiency would be 8.9%.", "Spin–orbit coupling, which is left out, narrows the least direct gap by 0.34 eV, and may move the onsets by as much. A solar cell's efficiency could be far from this one."]}, "run_times": {"this_property": ["HSE06 single point with band energies (10 atoms, 25 k-points, bands at 3 k-points): 26 s on 16 vCPUs (Intel Xeon).", "r²SCAN+rVV10 single point with independent-particle optics (10 atoms, 40 k-points, 20-point k-mesh for the optics, 138 bands, k·p interpolation between the k-points): 2.8 min on 4 vCPUs (Intel Xeon).", "r²SCAN+rVV10 single point with independent-particle optics (10 atoms, 40 k-points, 1 k-point for the optics, 23 empty bands): 39 s on 4 vCPUs (Intel Xeon).", "Together these used 21 vCPU-minutes."]}}